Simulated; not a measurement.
{"formula": "P2O5", "space_group": "Pnma", "property": "point defect", "of": {"defect": "F on O's site", "site": ["O", "4c", 0.1425, 0.25, 0.6635]}, "method": {"name": "r²SCAN+rVV10 supercell at one k-point, searched from several starting structures in PBEsol, corrected for its size, and set against HSE06's band edges", "program": "VASP 6.6.1, with our DFT code for the band edges and the permittivity, and pydefect 0.10.1 for the correction"}, "notes": ["Charges from +1 to −1 were calculated, in a supercell of 112 atoms whose images lie 11.5 Å apart. There, at one mean-value k-point, away from Γ, VASP relaxed 13 defect structures with PBEsol, and then, with r²SCAN+rVV10, the best at each charge that the defect held. A relaxation stops, often at its first step in the second functional, once it is predicted to gain under 4 meV more in the first or 8 meV in the second, and that gain is counted. One that runs out of steps may have up to 50 meV left. The size correction (after Kumagai and Oba) uses a static permittivity of 4.0 to 7.3 by axis. Of three sites it is on the one that is lowest at a charge of +1, by 1.87 and 2.08 eV in PBEsol. Its other charges were started only there, and on another site its levels may differ. Of the four sites that O has, only three were calculated.", "The remaining notes are on the crystal's structure and ground state.", "The gap in r²SCAN+rVV10 is typically 20 to 30% too narrow, by our tests."], "caution": "Some of these results are doubtful; see the notes after them.", "structure": {"cell": {"a": 9.1, "b": 4.899, "c": 7.108}, "sites": [["P", "4c", 0.0943, 0.25, 0.1581], ["P", "4c", 0.2619, 0.25, 0.7972], ["O", "4c", 0.1425, 0.25, 0.6635], ["O", "4c", 0.2257, 0.25, 0.0146], ["O", "4c", 0.4443, 0.25, 0.4133], ["O", "8d", 0.1299, 0.0017, 0.2905]], "relaxed_in": "r²SCAN+rVV10", "starting_structure": "a measured one from the Crystallography Open Database"}, "values": {"host_band_gap_eV": 7.43, "stable_charges": [1, -1], "transition_levels": [{"charges": "+1/-1", "above_valence_band_eV": 4.51, "below_conduction_band_eV": 2.92}], "formation_energy_with_fermi_level_at_valence_band_top_eV": {"+1": -2.88, "0": 1.78, "-1": 6.14}, "formation_energy_with_fermi_level_in_mid_gap_eV": 0.83, "growth_for_these_energies": {"favours_the_defect": "most", "chemical_potentials_from_elements_at_0_K_eV": {"F": -3.45, "O": -3.03}, "in_equilibrium_with": ["elemental P", "solid POF₃ from Alexandria"]}, "capture_of_a_carrier": {"charge_before": -1, "captures": "hole", "zero_phonon_line_eV": 4.36, "relaxation_energy_eV": 1.97, "mean_phonon_energy_meV": 77, "huang_rhys_factor": 25.6, "classical_barrier_to_nonradiative_capture_eV": 0.72, "emission_peak_if_radiative_eV": 2.39, "emission_width_at_300_K_eV": 0.97}}, "ground_state": {"method": "r²SCAN+rVV10", "program": "our DFT code", "energy_above_hull_meV_per_atom": 0, "magnetic_order": "none"}, "notes_on_the_results": {"notes": ["Aligned by the mean electrostatic potential, HSE06's valence-band top lies 0.85 eV below r²SCAN+rVV10's, and its conduction-band bottom 0.47 eV above r²SCAN+rVV10's, whose gap is 6.11 eV with the supercell's settings. Unless it is said below, a deep level stays put while those edges move, so its depth changes by that edge's shift.", "The level (+1/−1) takes more than one electron at once (negative U), and there the charge 0 lies 0.15 eV higher.", "At a charge of +1, it has 1 P at 1.51 Å, where O had 1 P at 1.44 Å. At a charge of −1, it has 1 P at 1.64 Å, where O had 1 P at 1.44 Å, and lies 0.9 Å off the site.", "At a charge of −1 the defect can capture a hole from the valence-band top, which frees 4.36 eV. The atoms then move, by 2.5 amu^½ Å in mass-weighted distance, and give 1.97 eV to phonons, so the emission peaks at 2.39 eV. Of that relaxation, 0.35 eV is the correction for the cell's size, mostly for the ions' polarisation beyond it. The motion and its forces are only those within the cell. By the forces that set off that motion, the phonons' mean energy is 77 meV, and so the Huang–Rhys factor is 26. That makes the band 0.92 eV wide at half its height in the cold, and 0.97 eV at 300 K. The two states' parabolas cross 0.72 eV up, which is the classical barrier to capture without light. Any error in HSE06's gap passes into these energies. This capture is at the level (0/−1), 4.36 eV above the valence-band top and 3.07 eV below the conduction-band bottom. That isn't among the levels above, since the state at a charge of 0 misses being stable by 0.15 eV where it comes nearest. In that state, with one unpaired electron and 89% of the atoms' spin on one P, one O and one F, it has 1 P at 1.61 Å, where O had 1 P at 1.44 Å, and lies 0.6 Å off the site. Stiff modes rule the phonons' mean energy, so the Huang–Rhys factor is a lower bound. The hole is taken from its band's edge, though by this method it first traps itself in this crystal, by 1.09 eV, which would lower the zero-phonon line by as much. In our tests in GaN, this method's emission peaks were 0.15 to 0.9 eV too low.", "F₂ and O₂ are taken as no richer than at 1000 K and 1 bar, and all else is at 0 K. With the Fermi level less than 2.88 eV above the valence-band top, or less than 1.29 eV below the conduction-band bottom, its energy is below zero, so it would form until it had pushed the Fermi level back.", "Only the nearest neighbours are listed, so longer bonds may be left out. HSE06 often makes so wide a gap too narrow, by a few tenths of an eV or, in the widest, by over 2 eV, so levels may lie further from one edge or both than is given, and one just inside the true gap may be missed. The edges' error also passes into the formation energies of charged states, and of those with a shallow or localised carrier."], "on_the_method": {"known_error": "Twenty donors' levels were 0.15 eV from measured ones on average, but the seven deeper than 0.1 eV were 0.4 off and the worst 1.4; formation energies were 0.5 eV off for Schottky and Frenkel pairs, nearly all in halides, and a like calculation of neutral oxygen vacancies was 0.8 eV off."}}, "run_times": {"this_property": ["Our DFT code, r²SCAN single point, 2 runs (28 atoms): 11 s (36 k-points) and 23 s (120 k-points) on 4 vCPUs (Intel Xeon 6975P-C).", "Our DFT code, r²SCAN single point with band energies, 3 runs (28 atoms): from 11 s (72 k-points, bands at 4 k-points) to 34 s (36 k-points, bands at 65 k-points) on 4 vCPUs, summing to 62 s.", "Our DFT code, HSE06 single point with band energies (28 atoms, 16 k-points, bands at 2 k-points): 65 s on 16 vCPUs (AMD EPYC).", "Our DFT code, r²SCAN DFPT Γ-point phonons, permittivity and Born charges with their ground state (28 atoms, 36 k-points, further k-points of its own for the field's response): 40 s on 16 vCPUs (AMD EPYC).", "pydefect, finite-size charge corrections, 13 runs: 2 to 4 s each on 4 vCPUs (AMD EPYC), summing to 42 s.", "Its runs, timed or not, include those on the perfect crystal, and any on an element, but not those behind its hull of competing phases."]}}